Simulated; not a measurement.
{"material": "amorphous SiO₂/largely crystalline HfO₂ with an oxide layer of 50% In and 50% Nd", "family": "dipole layers between amorphous silica and largely crystalline hafnia", "design": {"dopant": "Nd", "codopant": "In", "share": 50}, "added_cations_1e14_per_cm2": {"In": 3.63, "Nd": 3.63}, "method": "Learned potentials made this structure. NEP89 quenched the two films, and PET-MAD relaxed them, and then, with every mass set to 25 u, melted the middle of the stack at 5000 K, held it at 3200 K for 4.5 ps, cooled it to 1400 K in 9 ps and then to 100 K, and relaxed it. r²SCAN in our DFT code at 500 eV (PAW, Γ point, dipole correction) then relaxed it for up to 12 steps, towards 0.12 eV/Å. Atoms tagged 0 stayed where the potentials put them, and those tagged 2 moved as one body. The undoped stacks' and crystalline oxides' values were calculated beforehand in our DFT code, with the same PAW files. A threshold shift is the vacuum step of a blank, which is the same stack with a layer of HfO₂, less this stack's. The learned potential is poor for open 4f shells, so it melted La in place of Nd, and only the DFT relaxation tells the two apart. There Nd is trivalent, with its 4f electrons held in the core, so their levels are left out of the gap.", "check_against_measurements": "This method missed its check: for six elements, differences between mean shifts were 0.32 V off, where 0.25 was allowed and predicting no change gives 0.44. That supports a large change's direction, and not its size. The other quantities are unchecked. No measured shift was compared for In. No measured shift was compared for Nd.", "limits": "There is no silicon channel, gate metal or fixed charge, and the layer was put at the interface by hand. The potentials have no explicit long-range electrostatics. PET-MAD's energies favour large dipoles more than r²SCAN's do, so it probably exaggerates differences between layers. The slab's free faces can set its gap. The melt's height is fixed by an assumed volume for each oxide, which the added thickness mostly repeats.", "note": "This is one small glass. Its step scatters from glass to glass by 0.6 to 1.2 V, depending on the layer, so only the mean of many is a prediction. A state's shares are as our DFT code divides it among the atoms, and another division would give other shares.", "caution": "Some of these results are doubtful; see the notes after them.", "zero_of_the_shifts": "The blank only adds HfO₂ to HfO₂, which should shift nothing, yet its vacuum step lies 0.26 ± 0.05 V from that of the stack with no layer, for an unknown cause. So the zero of these shifts is unsure by about that much, and those from the blank were mostly more negative than the measured ones.", "threshold_shift_of_all_cells_V": {"mean": -0.443, "standard_error": 0.072, "cells": 127, "mean_from_the_stack_with_no_layer": -0.181}, "r2SCAN": {"vacuum_step_hafnia_less_silica_eV": -1.667, "slab_gap_eV": 3.112, "highest_filled_state_shares": {"O": 0.95, "Si": 0.04, "Hf": 0.01, "In": 0.0, "Nd": 0.0}, "lowest_empty_state_shares": {"O": 0.54, "Si": 0.01, "Hf": 0.11, "In": 0.33, "Nd": 0.01}, "threshold_shift_V": 0.173, "largest_force_left_eV_per_angstrom": 0.075, "dopants": {"In": {"effective_coordination_number": 4.27, "oxygen_bond_angstrom": 2.113, "share_of_its_oxygens_on_Si": 0.19, "share_of_its_oxygens_on_Hf": 0.81}, "Nd": {"effective_coordination_number": 5.14, "oxygen_bond_angstrom": 2.393, "share_of_its_oxygens_on_Si": 0.52, "share_of_its_oxygens_on_Hf": 0.62}}, "Si_O_Si_bridges": 42, "oxygens_on_one_Si": 12, "O_O_bonds": 0}, "HSE06_on_that_structure": {"vacuum_step_hafnia_less_silica_eV": -1.833, "slab_gap_eV": 4.177}, "structure_from_the_learned_potentials": {"cell_angstrom": [10.5, 10.5, 29.0], "elements": "O Si Si O O Si Si O O Si O O Si O O O O O Si O O O O O O O O O Si O O Si O O O Si Si O O O Si O O O Si O O Si O O Si Si Si O Si O O O O Si O O Si Si Si O Si Si O O O O Hf Hf O Hf Hf O O O Hf Hf O O O O O O O O O O Hf O O O Hf Hf Hf O O O O O O Hf O Hf O O O O O O O O O Hf Hf Hf O O O Hf O O O Hf O O Hf Hf Hf O O Hf O O Hf O O Hf O Hf In O O O In O Nd O Nd O O O In O O O Nd O In Nd", "tags": "10001011111010010011000010101010111011110000100001011100011010100010011012111211221212221212222112122111222112121122222121111112121121222211112211111111111111111111", "positions_angstrom": [[8.34, 9.073, 11.619], [2.773, 7.508, 6.07], [5.548, 6.995, 6.874], [3.584, 1.217, 7.815], [2.35, 1.35, 10.206], [3.217, 6.475, 8.58], [9.986, 5.189, 10.666], [6.37, 0.263, 11.912], [4.401, 10.364, 10.266], [4.901, 10.068, 11.823], [7.501, 2.563, 9.28], [2.497, 7.604, 7.669], [1.356, 0.351, 11.017], [8.548, 8.969, 5.912], [0.393, 4.509, 6.648], [10.24, 8.32, 13.201], [6.854, 7.806, 7.386], [10.115, 5.268, 9.011], [3.79, 1.157, 9.443], [2.146, 9.434, 11.357], [9.142, 8.653, 8.482], [6.147, 5.694, 6.112], [2.276, 0.732, 5.682], [8.913, 0.657, 7.449], [0.9, 4.948, 11.39], [10.33, 0.14, 5.304], [0.934, 0.836, 12.501], [8.212, 4.478, 7.355], [0.833, 2.151, 13.514], [4.796, 1.503, 5.532], [8.989, 3.979, 11.093], [2.027, 4.667, 6.602], [3.087, 6.967, 10.088], [7.709, 9.01, 18.711], [4.812, 2.333, 9.89], [0.05, 9.358, 8.902], [6.048, 3.375, 9.45], [4.201, 0.457, 13.088], [8.68, 1.348, 11.724], [0.779, 8.116, 9.728], [6.69, 4.342, 6.813], [7.545, 0.778, 5.188], [4.416, 7.71, 5.917], [2.776, 3.269, 6.192], [7.839, 0.06, 11.257], [5.593, 3.934, 7.955], [2.401, 5.958, 5.634], [9.656, 5.201, 7.464], [9.346, 6.672, 6.853], [9.947, 2.963, 13.278], [8.824, 0.057, 5.917], [4.531, 0.44, 14.769], [9.026, 7.757, 12.277], [0.092, 0.052, 10.019], [1.202, 10.078, 6.01], [2.55, 5.073, 8.09], [4.798, 6.534, 8.234], [9.338, 6.626, 11.169], [4.674, 2.21, 18.158], [6.364, 1.635, 5.945], [6.014, 4.316, 10.717], [6.475, 1.238, 7.528], [8.653, 2.912, 12.278], [3.366, 1.736, 6.299], [7.773, 1.135, 8.511], [0.888, 9.844, 7.6], [1.954, 7.857, 10.82], [8.456, 7.984, 7.178], [6.737, 3.186, 5.7], [3.086, 10.498, 15.382], [7.681, 0.026, 9.648], [1.851, 8.677, 5.416], [4.409, 3.755, 19.555], [4.54, 2.253, 23.386], [9.368, 2.214, 19.466], [7.962, 0.664, 19.373], [1.111, 9.189, 19.64], [2.789, 1.104, 23.81], [2.35, 7.565, 19.551], [5.777, 5.431, 15.559], [2.787, 10.17, 22.283], [6.292, 10.169, 22.281], [7.409, 3.958, 17.516], [4.54, 3.506, 21.804], [2.867, 10.057, 20.218], [6.292, 8.796, 23.751], [9.79, 8.795, 23.762], [8.051, 8.758, 21.799], [7.284, 0.646, 17.414], [2.787, 6.357, 23.811], [7.774, 6.213, 18.895], [4.54, 0.781, 21.995], [9.787, 4.915, 22.287], [8.039, 6.034, 21.991], [6.291, 1.104, 23.809], [0.742, 1.739, 15.076], [9.585, 7.462, 15.034], [4.539, 7.503, 23.383], [4.443, 0.62, 19.478], [1.031, 8.757, 21.799], [8.042, 3.508, 21.802], [0.895, 3.997, 18.164], [6.206, 10.394, 20.248], [6.823, 2.295, 19.634], [1.039, 0.785, 21.994], [2.786, 4.917, 22.289], [4.538, 6.031, 21.996], [1.187, 5.806, 19.199], [7.817, 7.909, 16.089], [6.291, 3.545, 23.757], [3.71, 7.267, 14.884], [8.042, 0.784, 21.991], [4.418, 5.117, 18.118], [10.393, 7.533, 19.172], [1.038, 3.506, 21.807], [2.785, 8.797, 23.751], [6.289, 6.356, 23.81], [8.042, 2.251, 23.384], [6.289, 4.918, 22.286], [6.403, 9.202, 16.984], [4.54, 8.756, 21.799], [6.152, 4.755, 20.222], [1.942, 6.242, 17.348], [3.792, 5.809, 16.273], [0.634, 6.091, 14.436], [7.272, 3.203, 13.032], [9.692, 9.915, 20.194], [8.041, 7.503, 23.382], [9.821, 4.981, 20.171], [9.785, 3.543, 23.761], [7.242, 5.991, 16.887], [2.003, 5.138, 13.095], [1.036, 7.504, 23.384], [2.801, 4.961, 20.179], [9.786, 6.352, 23.811], [9.79, 10.165, 22.284], [9.789, 1.1, 23.812], [1.037, 6.032, 21.995], [8.57, 7.748, 19.865], [4.733, 9.675, 18.16], [3.003, 2.203, 19.932], [8.014, 3.963, 19.546], [2.789, 3.546, 23.762], [1.038, 2.25, 23.389], [6.233, 2.389, 16.807], [5.139, 1.93, 15.08], [5.625, 9.826, 15.227], [1.078, 0.271, 18.333], [0.959, 2.404, 19.586], [5.656, 7.341, 17.434], [4.556, 7.375, 19.512], [4.773, 8.548, 12.258], [5.084, 3.102, 12.533], [4.009, 5.136, 12.846], [1.957, 7.122, 12.254], [8.1, 7.123, 13.479], [1.206, 0.238, 16.325], [2.633, 4.573, 15.287], [0.42, 8.881, 15.713], [9.258, 5.787, 16.256], [2.114, 8.683, 13.938], [2.082, 3.089, 13.123], [0.728, 4.859, 16.212], [5.576, 6.776, 13.447]]}, "structure_after_r2SCAN": {"cell_angstrom": [10.5, 10.5, 29.0], "elements": "O Si Si O O Si Si O O Si O O Si O O O O O Si O O O O O O O O O Si O O Si O O O Si Si O O O Si O O O Si O O Si O O Si Si Si O Si O O O O Si O O Si Si Si O Si Si O O O O Hf Hf O Hf Hf O O O Hf Hf O O O O O O O O O O Hf O O O Hf Hf Hf O O O O O O Hf O Hf O O O O O O O O O Hf Hf Hf O O O Hf O O O Hf O O Hf Hf Hf O O Hf O O Hf O O Hf O Hf In O O O In O Nd O Nd O O O In O O O Nd O In Nd", "tags": "10001011111010010011000010101010111011110000100001011100011010100010011012111211221212221212222112122111222112121122222121111112121121222211112211111111111111111111", "positions_angstrom": [[8.219, 9.117, 11.595], [2.773, 7.508, 6.07], [5.548, 6.995, 6.874], [3.584, 1.217, 7.815], [2.334, 1.375, 10.2], [3.217, 6.475, 8.58], [9.904, 5.227, 10.635], [6.298, 0.372, 11.828], [4.377, 10.343, 10.127], [4.866, 10.106, 11.684], [7.492, 2.559, 9.28], [2.497, 7.604, 7.669], [1.335, 0.382, 11.009], [8.548, 8.969, 5.912], [0.393, 4.509, 6.648], [10.151, 8.345, 13.065], [6.854, 7.806, 7.386], [10.115, 5.268, 9.011], [3.768, 1.181, 9.421], [2.126, 9.467, 11.352], [9.142, 8.653, 8.482], [6.147, 5.694, 6.112], [2.276, 0.732, 5.682], [8.913, 0.657, 7.449], [0.811, 5.003, 11.351], [10.33, 0.14, 5.304], [0.883, 0.863, 12.492], [8.212, 4.478, 7.355], [0.803, 2.27, 13.38], [4.796, 1.503, 5.532], [8.875, 4.048, 11.058], [2.027, 4.667, 6.602], [3.106, 6.996, 10.079], [7.536, 9.138, 18.415], [4.791, 2.349, 9.905], [0.05, 9.358, 8.902], [6.046, 3.382, 9.442], [4.072, 0.549, 12.828], [8.641, 1.392, 11.687], [0.792, 8.123, 9.701], [6.69, 4.342, 6.813], [7.545, 0.778, 5.188], [4.416, 7.71, 5.917], [2.776, 3.269, 6.192], [7.78, 0.116, 11.23], [5.593, 3.934, 7.955], [2.401, 5.958, 5.634], [9.656, 5.201, 7.464], [9.346, 6.672, 6.853], [9.897, 3.047, 13.174], [8.824, 0.057, 5.917], [4.355, 0.539, 14.498], [8.92, 7.782, 12.167], [0.075, 0.055, 10.017], [1.202, 10.078, 6.01], [2.55, 5.073, 8.09], [4.798, 6.534, 8.234], [9.24, 6.683, 11.04], [4.53, 2.328, 17.807], [6.364, 1.635, 5.945], [6.011, 4.348, 10.684], [6.475, 1.238, 7.528], [8.564, 2.962, 12.232], [3.366, 1.736, 6.299], [7.773, 1.135, 8.511], [0.888, 9.844, 7.6], [1.966, 7.896, 10.782], [8.456, 7.984, 7.178], [6.737, 3.186, 5.7], [2.909, 10.576, 15.085], [7.659, 0.019, 9.625], [1.851, 8.677, 5.416], [4.275, 3.86, 19.219], [4.378, 2.402, 23.028], [9.198, 2.346, 19.129], [7.794, 0.803, 19.045], [0.96, 9.305, 19.294], [2.627, 1.254, 23.452], [2.208, 7.7, 19.176], [5.642, 5.5, 15.28], [2.625, 10.32, 21.924], [6.13, 10.318, 21.923], [7.252, 4.068, 17.215], [4.378, 3.655, 21.446], [2.699, 10.196, 19.875], [6.13, 8.945, 23.393], [9.628, 8.944, 23.404], [7.889, 8.907, 21.441], [7.108, 0.776, 17.1], [2.626, 6.506, 23.453], [7.6, 6.356, 18.591], [4.378, 0.93, 21.637], [9.625, 5.064, 21.929], [7.877, 6.183, 21.633], [6.129, 1.253, 23.451], [0.744, 2.045, 14.995], [9.483, 7.518, 14.892], [4.377, 7.653, 23.025], [4.284, 0.734, 19.123], [0.87, 8.907, 21.441], [7.88, 3.657, 21.444], [0.747, 4.084, 17.885], [6.042, 10.523, 19.901], [6.643, 2.433, 19.326], [0.877, 0.934, 21.636], [2.624, 5.066, 21.931], [4.376, 6.18, 21.638], [1.04, 5.933, 18.861], [7.695, 8.023, 15.857], [6.129, 3.695, 23.399], [3.598, 7.31, 14.601], [7.88, 0.934, 21.632], [4.294, 5.272, 17.844], [10.239, 7.665, 18.811], [0.876, 3.655, 21.449], [2.623, 8.946, 23.392], [6.127, 6.505, 23.451], [7.88, 2.4, 23.026], [6.127, 5.067, 21.928], [6.254, 9.309, 16.697], [4.379, 8.905, 21.441], [5.995, 4.911, 19.885], [1.799, 6.294, 17.023], [3.654, 5.889, 15.997], [0.544, 6.156, 14.284], [7.192, 3.202, 13.018], [9.535, 10.046, 19.847], [7.879, 7.653, 23.024], [9.652, 5.144, 19.828], [9.623, 3.692, 23.402], [7.091, 6.097, 16.601], [2.0, 5.194, 12.981], [0.874, 7.654, 23.025], [2.66, 5.103, 19.832], [9.624, 6.501, 23.453], [9.628, 10.315, 21.926], [9.627, 1.25, 23.454], [0.875, 6.181, 21.637], [8.429, 7.872, 19.534], [4.557, 9.751, 17.854], [2.854, 2.328, 19.593], [7.859, 4.088, 19.216], [2.627, 3.695, 23.404], [0.877, 2.4, 23.031], [6.096, 2.518, 16.453], [4.926, 2.045, 14.782], [5.467, 9.962, 14.965], [0.916, 0.462, 18.069], [0.807, 2.466, 19.232], [5.494, 7.449, 17.114], [4.406, 7.456, 19.169], [4.805, 8.595, 12.117], [5.005, 3.102, 12.402], [3.99, 5.134, 12.651], [1.931, 7.153, 12.194], [7.996, 7.115, 13.347], [1.062, 0.382, 16.065], [2.546, 4.597, 15.038], [0.302, 8.991, 15.556], [9.113, 5.846, 16.043], [1.951, 8.697, 13.841], [2.062, 3.132, 12.89], [0.579, 4.807, 15.931], [5.49, 6.751, 13.196]]}, "notes_on_the_results": {"known_limit": "Where our DFT code holds a lanthanide's 4f shell in the core, it uses pslibrary's PAW files with an added f projector. That projector was set by agreement with VASP, so a repeat in VASP isn't wholly independent. "}, "run_times": ["melt and quench of 2 cells with the learned potential PET-MAD, 64 runs (164 atoms): 2,757 to 4,960 s each on 4 vCPUs (AMD EPYC, Intel Xeon).", "r²SCAN relaxation in our DFT code, 127 runs (164 atoms): 118 to 1,465 s each on 16 vCPUs (AMD EPYC, Intel Xeon).", "HSE06 single point in our DFT code, 4 runs (164 atoms): 840 to 1,235 s each on 16 vCPUs (Intel Xeon)."]}